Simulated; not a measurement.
{"material": "amorphous B₂Si₂O₇ on monolayer MoTe₂", "family": "amorphous insulators on monolayer channels", "design": {"channel": "MoTe2", "host": "Si", "guest": "B", "share": 0.5, "nitrogen": 0}, "what": "one cell of amorphous B₂Si₂O₇", "formula": "B22O77Si22", "method": "Quenched from the melt with the learned potential PET-MAD, which also gave the vibrations, and relaxed with its cell in r²SCAN (our DFT code). The gap with vibrations is from one snapshot, so its difference from the gap at rest is noisy. A gap is at Γ. It passes over one filled level for every 20 anions, and up to as many empty ones that are spread over fewer than ten atoms. The optical permittivity is from r²SCAN in VASP.", "check_against_measurements": {"summary": "This method failed its check, against 20 barriers for holes by photoemission on MoS₂ and WS₂ of one or more layers. A change of insulator was 1.31 eV off (root mean square), where 0.5 was allowed and predicting no change gives 1.28. The values were 1.0 eV off, and the worst, one each of TiO₂ and ZnO, 2.5 eV. Three changes of channel on silica were 0.95 eV off, against 0.57. Six conduction edges by internal photoemission were from 0.4 eV too low to 1.4 eV too high. These figures are from before hydrogen was tethered to the anions in the melt. The channel's gap, which the barrier for electrons subtracts, is unchecked, as are the density, the permittivity and the bonds.", "properties": {}}, "caveats": ["By our own rule, a cell is partly crystallised if its cations' strongest Bragg peak is over half a perfect crystal's. Glassy ones have 0.15 to 0.4 of it, and some lie between.", "The hybrid's gaps of these glasses can miss those of real films by about 2 eV either way. Silica's is 9.9 eV against a measured 8.9 (Afanas'ev and Stesmans, 2000)."], "quench_ps": 13.8, "partly_crystallised": false, "density_g_cm3": 1.902, "optical_permittivity_zz": 2.043, "gap_ev": {"r2scan": 6.547, "hse06": 7.624, "dielectric_dependent_pbe0": 10.857, "dielectric_dependent_pbe0_with_vibrations": 10.357}, "cations": {"B": {"anions_around": 3.0, "median_bond_angstrom": 1.365}, "Si": {"anions_around": 4.0, "median_bond_angstrom": 1.62}}, "largest_force_left_ev_angstrom": 0.044, "structure_from_learned_potential": {"lattice_angstrom": [[12.153, 0.0, 0.0], [0.0, 12.153, 0.0], [0.0, 0.0, 12.153]], "sites_fractional": [["B", 0.3988, 0.5442, 0.4366], ["Si", 0.4704, 0.342, 0.7849], ["O", 0.6157, 0.1718, 0.0037], ["B", 0.929, 0.9485, 0.9462], ["O", 0.5374, 0.396, 0.6838], ["O", 0.421, 0.8173, 0.0353], ["O", 0.6988, 0.7171, 0.4715], ["Si", 0.0366, 0.5605, 0.2107], ["Si", 0.1584, 0.6506, 0.0469], ["O", 0.0317, 0.9386, 0.902], ["Si", 0.5882, 0.9847, 0.2544], ["O", 0.1187, 0.8686, 0.5015], ["B", 0.1047, 0.498, 0.7258], ["O", 0.1852, 0.4487, 0.663], ["O", 0.6545, 0.8934, 0.3297], ["O", 0.6298, 0.6784, 0.2741], ["B", 0.279, 0.3861, 0.6737], ["O", 0.3749, 0.6234, 0.9549], ["O", 0.6035, 0.4738, 0.2028], ["Si", 0.746, 0.5984, 0.5175], ["O", 0.9133, 0.0038, 0.043], ["O", 0.2472, 0.9411, 0.9426], ["O", 0.3404, 0.98, 0.6846], ["O", 0.2559, 0.6417, 0.7984], ["O", 0.5448, 0.8967, 0.6455], ["Si", 0.3833, 0.6943, 0.0663], ["O", 0.8582, 0.0784, 0.5379], ["O", 0.2864, 0.7457, 0.3654], ["B", 0.2336, 0.014, 0.6688], ["O", 0.2098, 0.2409, 0.1759], ["O", 0.9651, 0.3816, 0.3653], ["B", 0.7849, 0.1781, 0.7592], ["B", 0.1462, 0.1692, 0.1156], ["O", 0.3207, 0.3094, 0.3647], ["O", 0.1741, 0.8192, 0.7793], ["B", 0.1253, 0.4369, 0.0586], ["O", 0.6393, 0.2862, 0.1801], ["O", 0.8293, 0.5402, 0.4335], ["Si", 0.4134, 0.8711, 0.6675], ["Si", 0.6864, 0.1782, 0.1192], ["O", 0.7575, 0.086, 0.702], ["O", 0.3574, 0.9427, 0.4223], ["O", 0.1123, 0.2529, 0.3687], ["B", 0.3556, 0.6187, 0.8457], ["O", 0.8404, 0.9071, 0.891], ["B", 0.6682, 0.3849, 0.2242], ["O", 0.505, 0.346, 0.479], ["Si", 0.3863, 0.0658, 0.3874], ["O", 0.818, 0.6162, 0.628], ["O", 0.1377, 0.6764, 0.5032], ["O", 0.0938, 0.4698, 0.8344], ["O", 0.3607, 0.9984, 0.0899], ["O", 0.4462, 0.598, 0.7796], ["Si", 0.2279, 0.2308, 0.3078], ["O", 0.9295, 0.198, 0.4105], ["B", 0.0914, 0.3669, 0.8779], ["O", 0.4376, 0.5354, 0.5423], ["O", 0.0738, 0.4419, 0.1581], ["O", 0.4967, 0.2069, 0.8], ["B", 0.9662, 0.2241, 0.8289], ["B", 0.1097, 0.98, 0.5109], ["B", 0.0767, 0.7677, 0.5249], ["Si", 0.5369, 0.4474, 0.5625], ["O", 0.2591, 0.7042, 0.1158], ["Si", 0.5971, 0.2372, 0.889], ["B", 0.9427, 0.103, 0.4686], ["O", 0.4964, 0.7762, 0.41], ["O", 0.4038, 0.1524, 0.4879], ["O", 0.91, 0.5476, 0.2436], ["O", 0.8179, 0.1914, 0.1004], ["O", 0.3597, 0.795, 0.5713], ["O", 0.1657, 0.0288, 0.758], ["O", 0.9436, 0.1776, 0.9277], ["O", 0.1066, 0.3504, 0.9882], ["O", 0.1897, 0.0356, 0.5679], ["O", 0.5454, 0.3647, 0.8979], ["O", 0.288, 0.5412, 0.4223], ["O", 0.032, 0.037, 0.4549], ["O", 0.6703, 0.0676, 0.1914], ["O", 0.8919, 0.2163, 0.7457], ["Si", 0.3733, 0.8137, 0.4401], ["O", 0.9115, 0.7458, 0.7677], ["Si", 0.844, 0.8609, 0.7653], ["Si", 0.929, 0.1364, 0.0527], ["Si", 0.6234, 0.7691, 0.3721], ["O", 0.7157, 0.2328, 0.8274], ["O", 0.0336, 0.1706, 0.1282], ["Si", 0.9365, 0.6653, 0.6631], ["Si", 0.8629, 0.4614, 0.3338], ["O", 0.1925, 0.0938, 0.0459], ["O", 0.0308, 0.5735, 0.6849], ["O", 0.9757, 0.7525, 0.5694], ["O", 0.4697, 0.5504, 0.3504], ["O", 0.3405, 0.3783, 0.7712], ["O", 0.2775, 0.1067, 0.3215], ["O", 0.1187, 0.6017, 0.3061], ["O", 0.5207, 0.9141, 0.1643], ["O", 0.1894, 0.5223, 0.0248], ["B", 0.4331, 0.9115, 0.0954], ["B", 0.8406, 0.0375, 0.6395], ["O", 0.7614, 0.3911, 0.2866], ["O", 0.0606, 0.2819, 0.8107], ["Si", 0.3858, 0.2844, 0.4804], ["O", 0.4213, 0.7898, 0.7743], ["B", 0.4864, 0.6978, 0.7509], ["O", 0.4627, 0.6304, 0.149], ["B", 0.0032, 0.2765, 0.3785], ["B", 0.1884, 0.7236, 0.8366], ["Si", 0.152, 0.9331, 0.8496], ["B", 0.2675, 0.012, 0.0273], ["O", 0.651, 0.5078, 0.5375], ["O", 0.0453, 0.6542, 0.1158], ["O", 0.7215, 0.8492, 0.7165], ["O", 0.1359, 0.7171, 0.9349], ["O", 0.5025, 0.0608, 0.3224], ["B", 0.6193, 0.8211, 0.6863], ["O", 0.5866, 0.7127, 0.7037], ["O", 0.314, 0.3261, 0.5848], ["Si", 0.2067, 0.6416, 0.396], ["Si", 0.5414, 0.5829, 0.2437], ["O", 0.9002, 0.9516, 0.6822]]}, "structure_after_r2scan": {"lattice_angstrom": [[11.514, 0.179, -0.719], [0.179, 11.893, 0.104], [-0.719, 0.104, 13.358]], "sites_fractional": [["B", 0.4087, 0.5384, 0.4535], ["Si", 0.5123, 0.3305, 0.7716], ["O", 0.5876, 0.1537, 0.0043], ["B", 0.9599, 0.9869, 0.9087], ["O", 0.5858, 0.3803, 0.6852], ["O", 0.3379, 0.8113, 0.0918], ["O", 0.7171, 0.7002, 0.4596], ["Si", 0.0191, 0.5742, 0.1915], ["Si", 0.0878, 0.6754, 0.0282], ["O", 0.0576, 0.0274, 0.8729], ["Si", 0.5905, 0.9656, 0.2526], ["O", 0.1162, 0.876, 0.4696], ["B", 0.1513, 0.4826, 0.7238], ["O", 0.2045, 0.4307, 0.6494], ["O", 0.6748, 0.8699, 0.3173], ["O", 0.6246, 0.6503, 0.2806], ["B", 0.3086, 0.3715, 0.6605], ["O", 0.4145, 0.6261, 0.0103], ["O", 0.5612, 0.4444, 0.223], ["Si", 0.7748, 0.5795, 0.5038], ["O", 0.9287, 0.0276, 0.9972], ["O", 0.2807, 0.0446, 0.9401], ["O", 0.321, 0.9477, 0.6416], ["O", 0.2595, 0.6816, 0.8862], ["O", 0.5356, 0.8599, 0.6486], ["Si", 0.3468, 0.6742, 0.1011], ["O", 0.8421, 0.1136, 0.5553], ["O", 0.2758, 0.7485, 0.3399], ["B", 0.2253, 0.0131, 0.6532], ["O", 0.1911, 0.2771, 0.2022], ["O", 0.9795, 0.3724, 0.3406], ["B", 0.7791, 0.1388, 0.7789], ["B", 0.142, 0.2062, 0.1298], ["O", 0.3205, 0.3146, 0.3867], ["O", 0.2115, 0.8685, 0.8362], ["B", 0.0643, 0.4703, 0.0218], ["O", 0.624, 0.2684, 0.1701], ["O", 0.8276, 0.5104, 0.4166], ["Si", 0.3964, 0.8342, 0.634], ["Si", 0.6687, 0.1592, 0.1136], ["O", 0.7441, 0.0765, 0.6976], ["O", 0.357, 0.942, 0.4092], ["O", 0.1144, 0.2196, 0.377], ["B", 0.3702, 0.6369, 0.9119], ["O", 0.888, 0.9153, 0.8546], ["B", 0.65, 0.3668, 0.2177], ["O", 0.5315, 0.3291, 0.4968], ["Si", 0.4042, 0.0611, 0.3796], ["O", 0.8749, 0.6079, 0.5925], ["O", 0.1044, 0.6801, 0.4423], ["O", 0.173, 0.4473, 0.8231], ["O", 0.3448, 0.0099, 0.1123], ["O", 0.4434, 0.6056, 0.8433], ["Si", 0.2281, 0.2381, 0.3177], ["O", 0.9284, 0.2218, 0.4401], ["B", 0.1063, 0.3811, 0.8742], ["O", 0.4548, 0.5188, 0.5524], ["O", 0.0424, 0.4672, 0.12], ["O", 0.5057, 0.1919, 0.7913], ["B", 0.9453, 0.2493, 0.8521], ["B", 0.079, 0.9784, 0.5016], ["B", 0.0877, 0.7715, 0.4992], ["Si", 0.5695, 0.4324, 0.5716], ["O", 0.214, 0.6366, 0.0869], ["Si", 0.6024, 0.2008, 0.8925], ["B", 0.9193, 0.1192, 0.4851], ["O", 0.5037, 0.7746, 0.3926], ["O", 0.4272, 0.1376, 0.4788], ["O", 0.9023, 0.5549, 0.2435], ["O", 0.8029, 0.1696, 0.0937], ["O", 0.3604, 0.7711, 0.5295], ["O", 0.2127, 0.0605, 0.7442], ["O", 0.9242, 0.2444, 0.9499], ["O", 0.1115, 0.3805, 0.9781], ["O", 0.1394, 0.0374, 0.5764], ["O", 0.5924, 0.3408, 0.8819], ["O", 0.292, 0.5545, 0.4321], ["O", 0.9776, 0.0254, 0.4561], ["O", 0.657, 0.0466, 0.1816], ["O", 0.8818, 0.193, 0.7774], ["Si", 0.374, 0.809, 0.415], ["O", 0.9405, 0.7432, 0.7435], ["Si", 0.8602, 0.8565, 0.7463], ["Si", 0.9209, 0.1541, 0.0412], ["Si", 0.6334, 0.7509, 0.3622], ["O", 0.7215, 0.1437, 0.8623], ["O", 0.0265, 0.1821, 0.1273], ["Si", 0.9838, 0.6668, 0.6546], ["Si", 0.8648, 0.4551, 0.3161], ["O", 0.2064, 0.1569, 0.062], ["O", 0.0761, 0.5712, 0.7004], ["O", 0.042, 0.7588, 0.5873], ["O", 0.4839, 0.5346, 0.3815], ["O", 0.3813, 0.3828, 0.7482], ["O", 0.297, 0.1189, 0.3072], ["O", 0.1313, 0.5832, 0.2749], ["O", 0.4988, 0.8897, 0.1837], ["O", 0.0408, 0.5678, 0.9641], ["B", 0.3937, 0.9044, 0.1272], ["B", 0.8255, 0.0442, 0.6336], ["O", 0.7614, 0.3845, 0.2584], ["O", 0.0304, 0.3131, 0.8196], ["Si", 0.4044, 0.2718, 0.4885], ["O", 0.3755, 0.7436, 0.7211], ["B", 0.4655, 0.6806, 0.7706], ["O", 0.41, 0.6191, 0.2034], ["B", 0.0079, 0.2696, 0.3851], ["B", 0.1917, 0.7766, 0.8916], ["Si", 0.1896, 0.0026, 0.8489], ["B", 0.2757, 0.07, 0.039], ["O", 0.6837, 0.4979, 0.5502], ["O", 0.0059, 0.6882, 0.1191], ["O", 0.7264, 0.823, 0.7301], ["O", 0.1024, 0.7808, 0.9529], ["O", 0.5227, 0.044, 0.3267], ["B", 0.6146, 0.7939, 0.7103], ["O", 0.5797, 0.6975, 0.7558], ["O", 0.3399, 0.3012, 0.5867], ["Si", 0.2001, 0.6416, 0.3696], ["Si", 0.5205, 0.5604, 0.2705], ["O", 0.885, 0.9436, 0.6548]]}, "run_times": ["r²SCAN and HSE06 on the channel in our DFT code, 2 runs (3 to 12 atoms): 17 to 235 s each on 16 vCPUs (AMD EPYC, Intel Xeon).", "melt, quench and vibrations of the glass with PET-MAD, 6 runs (121 atoms): 1,122 to 1,188 s each on 4 vCPUs (Intel Xeon).", "r²SCAN relaxation of the glass in our DFT code, 6 runs (121 atoms): 136 to 361 s each on 16 vCPUs (AMD EPYC, Intel Xeon).", "levels of the glass in our DFT code, once with HSE06 and twice with dielectric-dependent PBE0, 6 runs (121 atoms): 180 to 384 s each on 16 vCPUs (AMD EPYC, Intel Xeon).", "melt and quench of the film with PET-MAD, 16 runs (177 atoms): 1,316 to 3,251 s each on 4 vCPUs (AMD EPYC, Intel Xeon).", "relaxation of the sheet on the film with PET-MAD and D3, 16 runs (213 atoms): 492 to 1,033 s each on 4 vCPUs (AMD EPYC, Intel Xeon).", "r²SCAN+rVV10 relaxation of the stack in our DFT code, 16 runs (213 atoms): 92 to 293 s each on 16 vCPUs (AMD EPYC, Intel Xeon)."]}